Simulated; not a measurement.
{"formula": "LaYPtZn", "space_group": "Amm2", "property": "optical response and colour of a metal", "method": {"name": "r²SCAN", "program": "dft", "known_error": "In our tests on 21 metals, its reflectance near 633 nm missed the measured one by 4 percentage points in the median, but by 19 to 28 in copper, TiN and AuAl₂, and in an earlier test by 38 in VN."}, "notes": ["The spectrum is that of independent particles, without local fields or spin–orbit coupling. The free electrons' damping isn't calculated, but taken as 0.1 eV. The transitions between bands are smeared by 0.1 eV, and their lifetimes, which would smooth peaks and dips, are left out.", "A reflectance is a flat surface's at normal incidence, and the colour is that of its mirror reflection in daylight. They and ε are means over polarisations. The film is free-standing and has that mean ε, and the sunlight is AM1.5G. The sphere is far smaller than the wavelength, and a value for a range is a mean over photon energy. The dip is the lowest clear local minimum from 390 to 750 nm, and its place is only rough.", "r²SCAN misplaces the f levels of La, so the transitions from or to them are unreliable.", "The lowest plasmon is taken as the first energy at which ε₁ rises through zero with an ε₂ under 2, or under 5 if that zero is sharp. The strongest peak of energy loss can lie far higher. Over 8 eV ε₁ often grazes zero, so the plasmon can be many eV wide, and another zero could have counted. Its energy hasn't been tested against measurement."], "structure": {"cell": {"a": 4.529, "b": 4.003, "c": 10.822}, "sites": [["La", "2a", 0, 0, 0], ["Y", "2b", 0.5, 0, 0.2793], ["Pt", "2a", 0, 0, 0.7173], ["Zn", "2b", 0.5, 0, 0.5734]], "relaxed_in": "r²SCAN", "starting_structure": "a calculated one from the Alexandria database"}, "values": {"unscreened_plasma_energy_of_free_electrons_eV": 3.58, "least_unscreened_plasma_energy_over_polarisations_eV": 2.97, "polarisation_of_plasmon_and_onset": "along b", "lowest_plasmon_eV": 9.68, "interband_onset_eV": null, "reflectance_percent": {"450 nm": 43, "550 nm": 52, "633 nm": 63, "650 nm": 64}, "permittivity_at_633_nm": {"ε1": -8.7, "ε2": 12}, "dip_in_reflectance": {"wavelength_nm": 500, "reflectance_percent": 39}, "interband_ε2": {"0.5 eV": 86, "0.75 eV": 51, "1 eV": 39, "1.25 eV": 28, "1.5 eV": 22, "2 eV": 11, "3 eV": 8.1, "5 eV": 6.5}, "plasmonic_quality_−ε1/ε2_at_633_nm": 0.74, "colour_CIELAB": {"L*": 77, "a*": 9, "b*": 12, "C*": 15}, "sunlight_absorbed_by_an_opaque_piece_percent": 39, "daylight_through_a_10_nm_film_percent": 43, "width_of_hyperbolic_range_eV": 0.0, "absorption_of_a_small_sphere_in_water_um2_per_um3": {"400 to 700 nm": 26, "700 to 1350 nm": 5.2}, "mean_interband_ε2_from_800_to_2500_nm": 42}, "ground_state": {"method": "r²SCAN", "program": "dft", "energy_above_hull_meV_per_atom": 60, "magnetic_order": "none"}, "notes_on_the_results": {"notes": ["The free electrons' plasma energy is 3.58 eV (3.3 along a, 4.3 along b and 3.0 along c). The plasmon is given for light polarised along b, where the crystal conducts best. That polarisation's ε₁ first rises through zero at 3.22 eV, but with an ε₂ of 6.1 that is too damped to count as a plasmon. The lowest zero that is sharp, or has little loss, is the plasmon at 9.68 eV.", "Up to 8 eV, the mean ε₂ of the transitions between bands has local peaks of 9.4 at 2.8 eV and 11 at 4.0 eV. For light polarised along b, the ε₂ of the transitions between bands is already over 1 at 0.3 eV, the lowest energy that is looked at, so no onset is given. A clear window, in which it stays under 1 just above the plasmon, is looked for only where the plasmon lies under 5 eV.", "At 633 nm, depending on the polarisation, it reflects 60% along a, 64% along b and 67% along c, a contrast of 7 points.", "Between 0.5 and 5 eV, a small sphere of it in water absorbs with its most prominent peak at 2.32 eV, where its cross-section for each volume is 34 μm² per μm³ and ε is −1.7 + 6.0i for the polarisation that absorbs most. By 5 eV that cross-section has risen further, to 75. The sphere's plasmon needs ε₁ near −3.5 and a small ε₂.", "From 2.42 eV to 3.29 eV, ε₁ is negative for one polarisation and positive for another, and that is the widest of several such stretches. But to count as hyperbolic it has to be larger in size than ε₂ in both, and no such range is 0.05 eV wide. Within that stretch it comes nearest at 2.56 eV, where ε is 1.4 + 7.7i along a, −2.3 + 8.7i along b and 1.8 + 9.2i along c."]}, "run_times": {"this_property": ["r²SCAN single point with independent-particle optics (4 atoms, 576 k-points, 77 bands, k·p interpolation between the k-points): 2.0 min on 4 vCPUs (Intel Xeon)."]}}